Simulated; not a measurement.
{"formula": "Ba2Zn2In", "space_group": "Immm", "property": "orbital make-up of the electronic states", "method": {"name": "r²SCAN, with Löwdin's projections of the states", "program": "our DFT code", "known_error": "In our tests on 61 crystals, our DFT code and VASP agreed within 0.05 eV on a centre and 1 point on a share nine times in ten, but another choice of orbitals often changes a share by 10 to 60% of itself, and typically moves a centre by 0.1 eV, or by 0.3 for an early metal's d and 0.7 for a metal's p."}, "notes": ["Our DFT code projects the states on free atoms' orbitals, made orthogonal by Löwdin's method, and our own script averages over energy, so counts and shares are approximate.", "A shell's centre is the mean energy of the middle 80% of its filled states, over all its element's atoms, and its marks are the means around their 10% and 90% points. Its count includes its share of the bonds, so a formally empty shell has one too.", "In our tests against measurement (in arXiv:1505.05245 and arXiv:2007.11150), r²SCAN put the d states of Zn and Cd 1.6 to 3.2 eV too high.", "Energies are from the Fermi level, and states are counted down to −17 eV. A shell may have gaps between its marks, so its centre is a mean and needn't be a level. Weight in a distant band can pull a mark far out, and the centre too.", "Densities of states are of both spins, and are converged to about 5%, except beside narrow peaks and in dips. Those at the Fermi level are averaged over about 0.1 eV, so beside a steep edge they take in its tail.", "The rest of the states lies in shells that aren't named, such as most elements' outer s, or in no orbital, as between the atoms. Most metals' empty p shells aren't projected on, so their neighbours' counts and shares take in part of that weight.", "The empty d shell of Ba is projected on for the shares, and not for the counts.", "The d shell of Ba is wide enough to take in part of the neighbours' states, so its weight at the Fermi level can be too high.", "These states are calculated without spin–orbit coupling, which would split Ba 5p and In 5p."], "structure": {"cell": {"a": 4.681, "b": 6.505, "c": 10.41}, "sites": [["Ba", "4i", 0, 0, 0.3182], ["Zn", "4g", 0, 0.2222, 0], ["In", "2b", 0, 0.5, 0.5]], "relaxed_in": "r²SCAN", "starting_structure": "a calculated one from the Alexandria database"}, "values": {"filled_shells": {"Ba 5p": {"electrons_per_atom": 6.0, "centre_eV": -14.33, "lower_mark_eV": -14.7, "upper_mark_eV": -14.1}, "Zn 3d": {"electrons_per_atom": 10.0, "centre_eV": -7.45, "lower_mark_eV": -7.7, "upper_mark_eV": -7.3}, "In 5s": {"electrons_per_atom": 1.6, "centre_eV": -5.55, "lower_mark_eV": -7.8, "upper_mark_eV": -2.3}, "In 5p": {"electrons_per_atom": 3.7, "centre_eV": -1.85, "lower_mark_eV": -5.6, "upper_mark_eV": -0.5}}, "states_at_the_fermi_level_per_eV_per_atom": 0.72, "mean_states_per_eV_per_atom_in_ranges_from_the_fermi_level": {"−1.5 to 0 eV": 0.58, "−0.3 to 0 eV": 0.48, "0 to 0.3 eV": 0.81, "0 to 1.5 eV": 0.78}, "shares_at_the_fermi_level_percent": {"Ba 5d": 60, "In 5p": 15, "In 5s": 1, "the rest": 23}, "states_at_the_fermi_level_per_eV_per_atom_of_its_element": {"Ba 5d": 1.09, "Zn 3d": 0.008, "In 5s": 0.049, "In 5p": 0.53}}, "ground_state": {"method": "r²SCAN", "program": "our DFT code", "energy_above_hull_meV_per_atom": 42, "magnetic_order": "none"}, "notes_on_the_results": {"notes": ["Within 1.5 eV of the Fermi level the density of states, per eV and atom and averaged over about 0.1 eV, is highest (1.07) at the upper end of that range. Within 1.5 eV of the Fermi level it is lowest (0.34) at −0.25 eV."]}, "run_times": {"this_property": ["Our DFT code, r²SCAN single point with density of states, 2 runs (5 atoms, 8×8×8 k-mesh, 15×15×15 k-mesh for the density of states): 18 to 23 s each on 16 vCPUs (AMD EPYC).", "Of these, the runs added for the analysis of the shells (methods run: r²SCAN) used 6.1 vCPU-minutes.", "Of these, the runs added for the analysis of the Fermi level (methods run: r²SCAN) used 4.8 vCPU-minutes.", "A calculation may also rest on runs that weren't added for it."]}}